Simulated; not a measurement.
{"molecule": "Mo(C4H6)(CO)2", "what": "How (butadiene)dicarbonylmolybdenum ionises, takes up an electron and breaks into ions, in the gas", "formula": "C6H6MoO2", "ligands": {"C4H6": "butadiene", "CO": "carbonyl"}, "about": "Each species is calculated as one molecule in vacuum, in its lowest form found. Molecules are chosen to fill series, and some have never been made.", "series": ["The ions of M(C4H6)(CO)2, in the gas", "The ions of Mo(CO)2L (L neutral), in the gas", "The ions of Mo(C4H6)(CO)ₙ, in the gas", "Ions by the loss of C4H6 from M(C4H6)(CO)2, in the gas", "Ions by the loss of L from Mo(CO)2L (L neutral), in the gas", "Ions by the loss of C4H6 from Mo(C4H6)(CO)ₙ, in the gas", "Ions by the loss of CO from M(C4H6)(CO)2, in the gas", "Ions by the loss of CO from Mo(CO)2L (L neutral), in the gas", "Ions by the loss of CO from Mo(C4H6)(CO)ₙ, in the gas"], "method": {"program": "PySCF 2.15.1, with density fitting. Our own code converges most of its orbitals, by direct minimisation, moves the atoms, and does some of its sums in a faster order.", "structures": "Relaxed in ωB97X-D3(BJ) and def2-TZVP (def2-SVP on C and H past 12 atoms), with core potentials beyond Kr, and with diffuse s and p functions for an anion. Differences of its forces gave the harmonic vibrations. Hirshfeld's charges and spins rest on spherical, spin-restricted Hartree–Fock atoms in their ground configurations, with fractional fillings.", "search": "A neutral's shapes, conformers and spins were searched with the learned potential OrbMol-v2, and then with DFT. Each ion was relaxed in its likely spins, first in def2-SVP, from the neutral's structure, from forms that the potential proposed and, with up to 8 atoms, from stretched and bent ones. It's the lowest form that any start reached, even if its bonds changed. Other isomers weren't searched for, and may lie lower.", "energies": "Differences of single points on those structures, with all electrons and scalar relativity (X2C), in x2c-TZVPPall with diffuse s, p and d functions (on H, x2c-TZVPall with a diffuse s). Each electronic state is the lowest found in ωB97X-D3(BJ), and the other methods start from it. Open shells are unrestricted, and so is a singlet where that was found to lower it. The main method is ωB97M-V, whose VV10 term is added after convergence, and B2GP-PLYP is a double hybrid. Each species has the spin that is lowest in ωB97M-V, unless all three other functionals put another lower. PBE0, and r²SCAN more so, tend to spread a hole or an extra electron too widely, which makes such ions too stable. An anion counts only if it holds its electron, in ωB97M-V and at its own structure, since the energy of one that doesn't depends on the basis.", "CCSD(T)": "On BHandHLYP's determinant of the same state, in x2c-QZVPPall with diffuse s to f functions (on H, x2c-TZVPPall with diffuse s and p). The empty orbitals are cut to the natural ones with fillings over about 10⁻⁴, and MP2 adds the rest. The valence is correlated, with the outer core of groups 1 to 12 and the filled d shell of groups 13 and 14. It isn't extrapolated to a complete basis.", "shared_terms": "Every method's value includes the same spin–orbit shift, from two-component X2C with Boettger's screening, in a split-valence basis, with 30% exact and 70% non-collinear Slater exchange, whose spin part is scaled where a transition metal's spin would otherwise change. In tests that scaling itself lowered a state by up to 0.14 eV (2% of an ionisation energy), and which states had it isn't recorded. The shift can also miss much of a degenerate level's lowering, which matters most in small radicals of heavy metals. Adiabatic values and thresholds are for 0 K, with the same unscaled zero-point energies. Vertical ones have none. An affinity is positive where the anion lies below the neutral.", "neutrals_whose_search_was_refined_in_PBE0-D3(BJ)_in_dft": ["Mo(CO)2", "1,3-C4H6", "CO"]}, "checks_against_measurements": ["On 24 measured vertical ionisation energies of transition metals' compounds (d⁰ and d¹⁰ halides and oxides, metallocenes and two carbonyls), ωB97M-V is off by a mean of 0.22 eV (2.3%), which passes the limit of 5% that was set beforehand, as do its trends. It had no case like this one, so this counts as unchecked.", "On 23 measured adiabatic ionisation energies of transition metals' compounds (small oxides, carbonyls, Cp compounds and three monofluorides), ωB97M-V is off by a mean of 0.22 eV (2.9%), which passes the limit of 5% that was set beforehand, as do its trends. It had no case like this one, so this counts as unchecked.", "On 36 measured adiabatic electron affinities of transition metals' compounds (mostly oxides and carbonyls, with only two halides), ωB97M-V is off by a mean of 0.20 eV (9.8%), which passes the limit of 12% that was set beforehand, as do its trends. It had no case like this one, so this counts as unchecked.", "On 14 measured vertical detachment energies (two thirds of them of metal halides' closed-shell anions), ωB97M-V is off by a mean of 0.13 eV (2.7%), but that is too few to judge. It gave no value for 1 more. Its mean signed error is -2.0%, and its largest is 0.22 eV. Its differences between related molecules are 17% off, and 5 of the 5 that are clearly not zero have the right sign. The other methods' mean errors are PBE0-D3(BJ) 11.1% on 14, r²SCAN-D4 15.0% on 14, B2GP-PLYP-D3(BJ) 5.4% on 14, CCSD(T) 1.2% on 14.", "On 16 measured thresholds of dissociative ionisation (of halomethanes, three hydrides and three carbonyls), ωB97M-V is off by a mean of 0.25 eV (2.1%), which passes the limit of 3% that was set beforehand, as do its trends. It had no case like this one, so this counts as unchecked.", "Vertical affinities and the other thresholds have no check of their own."], "check_of_the_search": "120 of these molecules, of up to 25 atoms, were drawn at random and calculated again from other starts, with twice the search. Of 63 main-group ones, 59 kept their ionisation energies and adiabatic affinity within 0.05 eV (about 0.5% of an ionisation energy), and in 1 a value changed by over 0.2 eV or only one search found the ion. Of 57 with a transition metal, 54 kept their ionisation energies and adiabatic affinity within 0.05 eV (about 0.5% of an ionisation energy), and in none a value changed by over 0.2 eV or only one search found the ion.", "check_in_a_second_code": "Psi4 1.11 repeated ωB97M-V's single points for 56 small molecules drawn at random, from its own first guess and with no search for the electronic state. Of 99 adiabatic ionisation energies and affinities, 88 agree within 0.02 eV (about 0.2% of an ionisation energy, or 1% of an affinity), and 9 differ by over 0.1 eV. In 8 of those Psi4's total energies are the higher, as they would be if it stopped in a higher state. The median difference is 0.3 meV. ", "doubts": ["Some of these results are doubtful; see the notes after them."], "ionisation": {"vertical_ionisation_energy": {"eV": {"ωB97M-V": 7.24, "PBE0-D3(BJ)": 7.33, "r²SCAN-D4": 7.36, "B2GP-PLYP-D3(BJ)": 7.48, "CCSD(T)": 7.4}, "agreement": "They agree on its sign, and span 0.24 eV (3% of ωB97M-V's).", "of_which_eV": {"spin–orbit": 0.0}}, "adiabatic_ionisation_energy": {"eV": {"ωB97M-V": 6.92, "PBE0-D3(BJ)": 7.12, "r²SCAN-D4": 7.21, "B2GP-PLYP-D3(BJ)": 7.28, "CCSD(T)": 7.17}, "agreement": "They agree on its sign, and span 0.36 eV (5% of ωB97M-V's).", "of_which_eV": {"zero-point": 0.0, "spin–orbit": 0.0}}, "the_ion's_relaxation_from_the_neutral's_structure_in_ωB97M-V_eV": -0.31, "the_orbital_that_is_emptied_in_ωB97M-V": {"percent_on": {"Mo 4d": 72, "C 2p": 12, "O 2p": 12}, "rms_radius_Å": 1.7, "without_that_electron_it_is_a": "doublet"}}, "attachment": {"vertical_electron_affinity": {"eV": {"ωB97M-V": 1.06, "PBE0-D3(BJ)": 1.16, "r²SCAN-D4": 1.22, "B2GP-PLYP-D3(BJ)": 1.15, "CCSD(T)": 1.18}, "agreement": "They agree on its sign, and span 0.16 eV (15% of ωB97M-V's).", "of_which_eV": {"spin–orbit": 0.0}}, "adiabatic_electron_affinity": {"eV": {"ωB97M-V": 1.33, "PBE0-D3(BJ)": 1.42, "r²SCAN-D4": 1.52, "B2GP-PLYP-D3(BJ)": 1.41, "CCSD(T)": 1.44}, "agreement": "They agree on its sign, and span 0.19 eV (14% of ωB97M-V's).", "of_which_eV": {"zero-point": 0.08, "spin–orbit": 0.0}}, "anion's_vertical_detachment_energy": {"eV": {"ωB97M-V": 1.74, "PBE0-D3(BJ)": 1.82, "r²SCAN-D4": 1.84, "B2GP-PLYP-D3(BJ)": 1.78, "CCSD(T)": 1.78}, "agreement": "They agree on its sign, and span 0.10 eV (6% of ωB97M-V's).", "of_which_eV": {"spin–orbit": 0.0}}, "the_ion's_relaxation_from_the_neutral's_structure_in_ωB97M-V_eV": -0.19, "the_extra_electron's_orbital_in_the_relaxed_anion_in_ωB97M-V": {"percent_on": {"C 2p": 42, "Mo 4d": 30, "O 2p": 13, "Mo 5s": 8, "beyond the free atoms' filled and partly filled shells": 5}, "rms_radius_Å": 2.1, "without_that_electron_it_is_a": "singlet"}}, "breaking": {"a_threshold_is": "The least energy that an electron has to bring, for two parts at rest in their lowest forms. An ion can appear later than that, since no barrier or rate of breaking is calculated, and attachment happens only at the molecule's resonances, which aren't calculated either. A negative threshold means that the step gives out energy. To break a bond into neutrals or an ion pair, an electron usually has to excite the molecule first, which can take several eV more than the energy given. Only the breaks that are listed were calculated, and another, such as one within a ligand or the loss of H2 or HX, may need less.", "breaks": [{"parts": [{"species": "Mo(CO)2", "name": "dicarbonylmolybdenum", "spins": {"Mo(CO)2": "triplet", "Mo(CO)2⁺": "sextet", "Mo(CO)2⁻": "doublet"}, "in_ωB97M-V_eV": {"adiabatic ionisation energy": 6.62, "adiabatic electron affinity": 1.09}}, {"species": "1,3-C4H6", "name": "1,3-butadiene", "spins": {"1,3-C4H6": "singlet", "1,3-C4H6⁺": "doublet"}, "in_ωB97M-V_eV": {"adiabatic ionisation energy": 8.76}, "notes": ["No form of 1,3-C4H6⁻ was found that holds its electron and lies less than 1 eV above 1,3-C4H6, in ωB97X-D3(BJ) and without zero-point energy."]}], "thresholds": [{"bond dissociation energy at 0 K": "Mo(C4H6)(CO)2 → Mo(CO)2 + 1,3-C4H6", "eV": {"ωB97M-V": 2.97, "PBE0-D3(BJ)": 3.04, "r²SCAN-D4": 3.0, "B2GP-PLYP-D3(BJ)": 3.26, "CCSD(T)": 3.14}, "agreement": "They agree on its sign, and span 0.29 eV (10% of ωB97M-V's).", "of_which_eV": {"zero-point": -0.09, "spin–orbit": 0.0}}, {"dissociative ionisation": "e⁻ + Mo(C4H6)(CO)2 → Mo(CO)2⁺ + 1,3-C4H6 + 2 e⁻", "eV": {"ωB97M-V": 9.59, "PBE0-D3(BJ)": 10.11, "r²SCAN-D4": 10.33, "B2GP-PLYP-D3(BJ)": 10.38, "CCSD(T)": 9.94}, "agreement": "They agree on its sign, and span 0.79 eV (8% of ωB97M-V's).", "of_which_eV": {"zero-point": -0.13, "spin–orbit": 0.0}, "dissociation_energy_of_Mo(C4H6)(CO)2⁺_into_these_in_ωB97M-V_eV": 2.67}, {"dissociative ionisation": "e⁻ + Mo(C4H6)(CO)2 → Mo(CO)2 + 1,3-C4H6⁺ + 2 e⁻", "eV": {"ωB97M-V": 11.73, "PBE0-D3(BJ)": 11.72, "r²SCAN-D4": 11.62, "B2GP-PLYP-D3(BJ)": 12.06, "CCSD(T)": 12.17}, "agreement": "They agree on its sign, and span 0.55 eV (5% of ωB97M-V's).", "of_which_eV": {"zero-point": -0.11, "spin–orbit": 0.0}, "dissociation_energy_of_Mo(C4H6)(CO)2⁺_into_these_in_ωB97M-V_eV": 4.8}, {"dissociative attachment": "e⁻ + Mo(C4H6)(CO)2 → Mo(CO)2⁻ + 1,3-C4H6", "eV": {"ωB97M-V": 1.88, "PBE0-D3(BJ)": 1.76, "r²SCAN-D4": 1.62, "B2GP-PLYP-D3(BJ)": 1.91, "CCSD(T)": 1.67}, "agreement": "They agree on its sign, and span 0.29 eV (15% of ωB97M-V's).", "of_which_eV": {"zero-point": -0.1, "spin–orbit": 0.0}, "dissociation_energy_of_Mo(C4H6)(CO)2⁻_into_these_in_ωB97M-V_eV": 3.21}, {"ion pair": "e⁻ + Mo(C4H6)(CO)2 → Mo(CO)2⁻ + 1,3-C4H6⁺ + e⁻", "eV": {"ωB97M-V": 10.64, "PBE0-D3(BJ)": 10.45, "r²SCAN-D4": 10.23, "B2GP-PLYP-D3(BJ)": 10.71, "CCSD(T)": 10.71}, "agreement": "They agree on its sign, and span 0.48 eV (5% of ωB97M-V's).", "of_which_eV": {"zero-point": -0.12, "spin–orbit": 0.0}}]}, {"parts": [{"species": "Mo(C4H6)(CO)", "name": "(butadiene)(carbonyl)molybdenum", "spins": {"Mo(C4H6)(CO)": "singlet", "Mo(C4H6)(CO)⁺": "doublet", "Mo(C4H6)(CO)⁻": "doublet"}, "in_ωB97M-V_eV": {"adiabatic ionisation energy": 6.55, "adiabatic electron affinity": 0.7}}, {"species": "CO", "name": "carbon monoxide", "spins": {"CO": "singlet", "CO⁺": "doublet"}, "in_ωB97M-V_eV": {"adiabatic ionisation energy": 14.21}, "notes": ["No form of CO⁻ was found that holds its electron and lies less than 1 eV above CO, in ωB97X-D3(BJ) and without zero-point energy."]}], "thresholds": [{"bond dissociation energy at 0 K": "Mo(C4H6)(CO)2 → Mo(C4H6)(CO) + CO", "eV": {"ωB97M-V": 1.73, "PBE0-D3(BJ)": 2.06, "r²SCAN-D4": 2.16, "B2GP-PLYP-D3(BJ)": 2.05, "CCSD(T)": 1.83}, "agreement": "They agree on its sign, and span 0.43 eV (25% of ωB97M-V's).", "of_which_eV": {"zero-point": -0.1, "spin–orbit": 0.0}}, {"dissociative ionisation": "e⁻ + Mo(C4H6)(CO)2 → Mo(C4H6)(CO)⁺ + CO + 2 e⁻", "eV": {"ωB97M-V": 8.27, "PBE0-D3(BJ)": 8.66, "r²SCAN-D4": 8.82, "B2GP-PLYP-D3(BJ)": 8.8, "CCSD(T)": 8.57}, "agreement": "They agree on its sign, and span 0.55 eV (7% of ωB97M-V's).", "of_which_eV": {"zero-point": -0.08, "spin–orbit": 0.0}, "dissociation_energy_of_Mo(C4H6)(CO)2⁺_into_these_in_ωB97M-V_eV": 1.35}, {"dissociative ionisation": "e⁻ + Mo(C4H6)(CO)2 → Mo(C4H6)(CO) + CO⁺ + 2 e⁻", "eV": {"ωB97M-V": 15.94, "PBE0-D3(BJ)": 16.04, "r²SCAN-D4": 16.0, "B2GP-PLYP-D3(BJ)": 16.07, "CCSD(T)": 15.83}, "agreement": "They agree on its sign, and span 0.24 eV (2% of ωB97M-V's).", "of_which_eV": {"zero-point": -0.1, "spin–orbit": 0.0}, "dissociation_energy_of_Mo(C4H6)(CO)2⁺_into_these_in_ωB97M-V_eV": 9.02}, {"dissociative attachment": "e⁻ + Mo(C4H6)(CO)2 → Mo(C4H6)(CO)⁻ + CO", "eV": {"ωB97M-V": 1.02, "PBE0-D3(BJ)": 1.23, "r²SCAN-D4": 1.23, "B2GP-PLYP-D3(BJ)": 1.17, "CCSD(T)": 0.9}, "agreement": "They agree on its sign, and span 0.33 eV (32% of ωB97M-V's).", "of_which_eV": {"zero-point": -0.15, "spin–orbit": 0.0}, "dissociation_energy_of_Mo(C4H6)(CO)2⁻_into_these_in_ωB97M-V_eV": 2.35}, {"ion pair": "e⁻ + Mo(C4H6)(CO)2 → Mo(C4H6)(CO)⁻ + CO⁺ + e⁻", "eV": {"ωB97M-V": 15.24, "PBE0-D3(BJ)": 15.21, "r²SCAN-D4": 15.06, "B2GP-PLYP-D3(BJ)": 15.2, "CCSD(T)": 14.9}, "agreement": "They agree on its sign, and span 0.34 eV (2% of ωB97M-V's).", "of_which_eV": {"zero-point": -0.14, "spin–orbit": 0.0}}]}], "notes": ["In ωB97M-V the lowest dissociative ionisation here is e⁻ + Mo(C4H6)(CO)2 → Mo(C4H6)(CO)⁺ + CO + 2 e⁻, at 8.27 eV. It's the lowest in the other methods too.", "In ωB97M-V the lowest dissociative attachment here is e⁻ + Mo(C4H6)(CO)2 → Mo(C4H6)(CO)⁻ + CO, at 1.02 eV. It's the lowest in the other methods too."]}, "structures": [{"species": "Mo(C4H6)(CO)2", "spin": "singlet", "spins_relaxed": ["singlet", "triplet", "quintet"], "starts_relaxed": {"by the learned potential": 58, "by DFT": 6}, "in_ωB97X-D3(BJ)": {"parts": [{"part": "Mo", "count": 1, "Hirshfeld_charge_e": 0.44}, {"part": "C4H6", "count": 1, "distances_Å": {"Mo–C": [2.169, 2.204, 2.258, 2.265]}, "Hirshfeld_charge_e": -0.15}, {"part": "CO", "count": 1, "distances_Å": {"Mo–C": 2.006}, "Hirshfeld_charge_e": -0.1}, {"part": "CO", "count": 1, "distances_Å": {"Mo–C": 1.912}, "Hirshfeld_charge_e": -0.19}], "angles_degrees": {"C–Mo–C": [83], "C–Mo–C4H6": [103, 130]}, "zero_point_energy_eV": 2.86, "atoms_Å": "Mo 0.000 0.000 0.000; C -1.274 -1.048 1.553; C -0.122 -1.828 1.319; C 1.203 -1.295 1.316; C 1.460 0.079 1.602; H -1.249 -0.239 2.299; H -2.255 -1.511 1.417; H -0.246 -2.828 0.891; H 2.001 -1.935 0.932; H 2.489 0.433 1.502; H 0.903 0.580 2.409; C 1.151 1.380 -0.892; O 1.875 2.136 -1.365; C 0.614 -1.099 -1.439; O 1.006 -1.798 -2.276"}}, {"species": "Mo(C4H6)(CO)2⁺", "spin": "doublet", "⟨S²⟩_in_ωB97M-V": 0.76, "spins_relaxed": ["doublet", "quartet"], "electronic_energies_of_other_low_spins_over_this_one_eV": {"quartet": {"ωB97M-V": 0.14, "PBE0-D3(BJ)": 0.21, "r²SCAN-D4": 0.29, "B2GP-PLYP-D3(BJ)": 0.34}}, "starts_relaxed": {"by the learned potential": 48, "by DFT": 5}, "in_ωB97X-D3(BJ)": {"parts": [{"part": "Mo", "count": 1, "Hirshfeld_charge_e": 0.63, "Hirshfeld_spin": 0.84}, {"part": "C4H6", "count": 1, "distances_Å": {"Mo–C": [2.17, 2.195, 2.273, 2.274]}, "Hirshfeld_charge_e": 0.22, "Hirshfeld_spin": 0.03}, {"part": "CO", "count": 1, "distances_Å": {"Mo–C": 2.112}, "Hirshfeld_charge_e": 0.12, "Hirshfeld_spin": 0.08}, {"part": "CO", "count": 1, "distances_Å": {"Mo–C": 1.981}, "Hirshfeld_charge_e": 0.04, "Hirshfeld_spin": 0.05}], "angles_degrees": {"C–Mo–C": [93], "C–Mo–C4H6": [97, 130]}, "zero_point_energy_eV": 2.857, "atoms_Å": "Mo 0.000 0.000 0.000; C -1.231 -1.078 1.578; C -0.123 -1.874 1.283; C 1.210 -1.322 1.267; C 1.456 0.032 1.609; H -1.177 -0.284 2.337; H -2.234 -1.474 1.393; H -0.266 -2.867 0.846; H 2.015 -1.939 0.860; H 2.474 0.410 1.475; H 0.903 0.524 2.422; C 1.156 1.561 -0.828; O 1.846 2.380 -1.183; C 0.582 -1.287 -1.389; O 0.910 -2.060 -2.156"}}, {"species": "Mo(C4H6)(CO)2⁻", "spin": "doublet", "⟨S²⟩_in_ωB97M-V": 0.76, "spins_relaxed": ["doublet", "quartet"], "starts_relaxed": {"by the learned potential": 44, "by DFT": 5}, "in_ωB97X-D3(BJ)": {"parts": [{"part": "Mo", "count": 1, "Hirshfeld_charge_e": 0.28, "Hirshfeld_spin": 0.5}, {"part": "C4H6", "count": 1, "distances_Å": {"Mo–C": [2.174, 2.244, 2.266, 2.283]}, "Hirshfeld_charge_e": -0.58, "Hirshfeld_spin": 0.13}, {"part": "CO", "count": 1, "distances_Å": {"Mo–C": 1.891}, "Hirshfeld_charge_e": -0.36, "Hirshfeld_spin": 0.0}, {"part": "CO", "count": 1, "distances_Å": {"Mo–C": 1.975}, "Hirshfeld_charge_e": -0.35, "Hirshfeld_spin": 0.38}], "angles_degrees": {"C–Mo–C": [87], "C–Mo–C4H6": [107, 146]}, "zero_point_energy_eV": 2.784, "atoms_Å": "Mo 0.000 0.000 0.000; C 1.430 1.436 1.014; C 2.081 0.925 -0.167; C 1.477 0.876 -1.444; C 0.136 1.363 -1.688; H 0.844 2.365 0.931; H 1.969 1.350 1.963; H 2.987 0.321 -0.037; H 1.976 0.263 -2.203; H -0.144 2.351 -1.287; H -0.274 1.185 -2.688; C 0.510 -1.728 -0.574; O 0.857 -2.795 -0.942; C -1.867 -0.608 -0.220; O -2.946 -1.016 -0.439"}}], "notes_on_the_results": {"doubts": ["ωB97M-V is 0.44 eV from CCSD(T) for e⁻ + Mo(C4H6)(CO)2 → Mo(CO)2 + 1,3-C4H6⁺ + 2 e⁻ (and over 0.35 eV for 1 more threshold), so the main value is unsure.", "CCSD(T) is unsure, since its triples move it by 1.18 eV for e⁻ + Mo(C4H6)(CO)2 → Mo(CO)2⁺ + 1,3-C4H6 + 2 e⁻.", "The quartet of Mo(C4H6)(CO)2⁺ lies too close to its doublet to be sure of its spin.", "The singlet of Mo(CO)2 lies too close to its triplet to be sure of its spin.", "The quartet of Mo(C4H6)(CO)⁺ lies too close to its doublet to be sure of its spin.", "The quartet of Mo(C4H6)(CO)⁻ lies too close to its doublet to be sure of its spin."]}, "run_times": ["search over shapes, conformers and spins, with the learned potential OrbMol-v2, 2 runs (13 to 15 atoms): 78 to 94 s each on 4 vCPUs (AMD EPYC).", "ωB97X-D3(BJ) relaxations of a neutral species, with its vibrations, and its single points in four functionals and with spin–orbit coupling, and its ions at that structure, its Hartree–Fock orbitals and its dipole in small fields, in PySCF, 2 runs (13 to 15 atoms): 1,194 to 2,151 s each on 8 vCPUs (AMD EPYC).", "CCSD(T) in a quadruple-zeta basis, in PySCF, 6 runs (15 atoms): 1,133 to 18,605 s each on 32 vCPUs (AMD EPYC, Intel Xeon).", "search over the ions' shapes, conformers and spins, with the learned potential OrbMol-v2, 4 runs (5 to 15 atoms): 36 to 147 s each on 4 vCPUs (AMD EPYC).", "ωB97X-D3(BJ) relaxations of a cation, with its vibrations, and its single points in four functionals and with spin–orbit coupling, in PySCF, 2 runs (13 to 15 atoms): 938 to 1,665 s each on 8 vCPUs (Intel Xeon).", "ωB97X-D3(BJ) relaxations of an anion, with its vibrations, and its single points in four functionals and with spin–orbit coupling, in PySCF, 2 runs (13 to 15 atoms): 1,729 to 1,964 s each on 8 vCPUs (AMD EPYC).", "ωB97X-D3(BJ) relaxations of a neutral species, with its vibrations, and its single points in four functionals and with spin–orbit coupling, and its ions at that structure, its Hartree–Fock orbitals and its dipole in small fields, in PySCF, 3 runs (2 to 10 atoms): 21 to 993 s each on 4 vCPUs (AMD EPYC).", "CCSD(T) in a quadruple-zeta basis, in PySCF, 12 runs (5 to 13 atoms): 357 to 7,684 s each on 16 vCPUs (AMD EPYC, Intel Xeon).", "ωB97X-D3(BJ) relaxations of a cation, with its vibrations, and its single points in four functionals and with spin–orbit coupling, in PySCF, 3 runs (2 to 10 atoms): 26 to 867 s each on 4 vCPUs (AMD EPYC, Intel Xeon).", "ωB97X-D3(BJ) relaxations of an anion, with its vibrations, and its single points in four functionals and with spin–orbit coupling, in PySCF (5 atoms): 1,333 s on 4 vCPUs (AMD EPYC).", "CCSD(T) in a quadruple-zeta basis, in PySCF, 2 runs (10 atoms): 155 to 211 s each on 8 vCPUs (AMD EPYC).", "ωB97X-D3(BJ) relaxations of an anion, in PySCF, 2 runs (2 to 10 atoms): 14 to 63 s each on 4 vCPUs (AMD EPYC).", "CCSD(T) in a quadruple-zeta basis, in PySCF, 2 runs (2 atoms): 7 to 11 s each on 4 vCPUs (AMD EPYC)."]}